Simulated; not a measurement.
{"formula": "Co2Pd6Cu", "space_group": "Fmmm", "property": "magnetic ground state among collinear orders", "method": {"name": "r²SCAN", "program": "dft", "known_error": "On metals of V to Ni other than oxides and halides in our tests, it told rightly whether a magnet has a net moment or is an antiferromagnet in 82 of 96, made strong magnets' net moments 14% too large on average, and gave moments to 13 of 22 that have no magnetic order. Its competing phases and elements may have used any of our builds. Put on one zero, their energies agreed within 0.13 meV per atom in nine of ten, but about one magnetic run in fifty ended in another state."}, "notes": ["The moments are spins alone, and a site's is that within a sphere whose radius is about 0.4 of its atom's shortest bond.", "A label such as Pd1 counts that element's sites, in the structure's order.", "Moments that are too large can reverse the polarisation's sign, as they do in iron.", "r²SCAN puts the magnetic metals Cr, Fe and Co too low in energy beside many of their compounds, so one that has been made can seem unstable, most of all where that element is among its competing phases.", "In our tests r²SCAN made most magnetic metals' net moments too large, a few by over half. A weak moment can be several times too large, and even a large one may not be real."], "caution": "Some of these results are doubtful; see the notes after them.", "values": {"magnetic_order": "ferromagnetic", "kind_of_order_is_decided_in_this_method": true, "net_moment_μB_per_formula_unit": 5.82, "magnetisation_T": 0.54, "site_moments_μB": {"Co": 2.27, "Pd1": 0.21, "Pd2": 0.24, "Cu": 0.08}, "spin_polarisation_at_fermi_level_percent": -29, "list_of_orders": [{"order": "parallel spins", "energy_meV_per_magnetic_atom": 0}, {"order": "spins opposed in none of the Co–Co pairs at 2.75 Å, none at 3.83 Å and half at 5.92 Å", "energy_meV_per_magnetic_atom": 10.4}, {"order": "spins opposed in none of the Co–Co pairs at 2.75 Å, none at 3.83 Å and all at 5.92 Å", "energy_meV_per_magnetic_atom": 25}, {"order": "spins opposed in none of the Co–Co pairs at 2.75 Å, all at 3.83 Å and all at 5.92 Å", "energy_meV_per_magnetic_atom": 36}, {"order": "spins opposed in all of the Co–Co pairs at 2.75 Å, all at 3.83 Å and 1/3 at 5.92 Å", "energy_meV_per_magnetic_atom": 62}]}, "structure": {"cell": {"a": 3.877, "b": 11.151, "c": 11.578}, "sites": [["Co", "8i", 0, 0, 0.3344], ["Pd", "8h", 0, 0.3416, 0], ["Pd", "16m", 0, 0.1573, 0.1672], ["Cu", "4a", 0, 0, 0]], "relaxed_in": "r²SCAN", "starting_structure": "a calculated one from the Alexandria database"}, "ground_state": {"method": "r²SCAN", "program": "dft", "energy_above_hull_meV_per_atom": 5}, "notes_on_the_results": {"notes": ["By their coarse meshes of k-points, the list's energies can be several meV off.", "The polarisation is averaged over about 0.1 eV, and is negative since it favours the minority spin.", "This is the lowest state found from 12 collinear starts. The list's distances and energies, per Co, are from rougher runs with fewer k-points, on the structure relaxed from parallel spins. With the two compared states relaxed and with the full k-points, the best other state of short period (spins opposed in none of the pairs at 2.75 Å, none at 3.83 Å and all at 5.92 Å) lies 28 meV per Co higher. An order that turns over less often, as with two layers up and two down, or unevenly, as with one spin in four, lies closer to parallel spins, at +11.6 meV per Co with the full k-points, but isn't counted as the best other state. The list leaves out further states, from +38 up."]}}